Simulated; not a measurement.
{"material": "CuAu(101) on Nb₂O₅(110) (B-type pentoxide structure)", "family": "metal films on oxides and halides", "design": {"metal": "CuAu(101)", "substrate": "Nb2O5(110)"}, "interface": "CuAu(101) on Nb₂O₅(110) (B-type pentoxide structure)", "metal_structure": "L1₀", "model": "A clean film on a clean face, at 0 K. It is strained to a common cell with at least six of its atoms to a layer, and never to a smaller one or a multiple of that, even where the two lattices match, so it usually meets the face at many different sites. The work of adhesion is the work to part them, or twice the metal's surface energy if that is less. The contact angle follows from it by the Young–Dupré equation.", "method": "r²SCAN+rVV10 with PAW at 450 eV, in the DFT code. The learned potential PET-MAD searched for the face's reconstruction and the film's placing, and DFT relaxed the lowest that it found, with the ceramic's lower half held and the film's outer layers rigid. There is no dipole correction. Each material's crystal and surface energy, and an insulator's band edges, were calculated once beforehand, and aren't among this design's timed runs.", "check_against_measurements": {"summary": "The work of adhesion was compared with published wetting, mostly read at second hand (Harding 1970, Ogino 1973, Li 1992, Gladkikh 2015, and others). Nearly all is of liquid drops, whose works were divided by 0.78, the median ratio of the liquids' measured tensions to the calculated surface energies. On 46 pairs, changes were 0.73 J/m² off, against 0.84 for predicting none, but changes of substrate alone were no better than predicting none, and Fe, Co and Ni on silica came out about 1 J/m² too low. So the least change is supported only for a change of metal. A single contact angle, fitted to all pairs, does better, at 0.60. Pairs that reacted in the laboratory were left out, though some are allowed here, such as Ti on MgO. The angle was not scored, and the height and the barrier are unchecked. Three pairs that were found later, on Y₂O₃ and BaTiO₃, were missed by 0.4 to 0.6 J/m², and leave those figures nearly as they are. Only 16 of the listed crystals were compared, so the rest are unchecked, as are films of Sb, Bi and compounds.", "properties": {"work of adhesion": {"bar": "missed, with an error in a change of 0.73 J/m² where at most 0.45 was allowed, and 73% of signs right where 80% were needed", "least_change_taken_as_resolved": "0.8 J/m²"}}, "failed": {"a work of adhesion's change between two substrates": "an error in a change of 0.68 J/m², against a bar of 0.45 and 0.60 for predicting no change"}}, "warnings": ["There is no Hubbard U, and no spin unless the metal is a magnet, so electrons that pass to the oxide's cations are poorly described.", "The film is perfectly ordered, and none of its elements is let gather at a face. Its contact angle is only formal."], "work_of_adhesion_J_per_m2": 0.8, "work_to_part_J_per_m2": 0.8, "work_to_part_before_sides_relax_J_per_m2": 1.06, "work_to_part_by_PET_MAD_J_per_m2": 0.43, "given_back_as_sides_relax_J_per_m2": {"film": 0.06, "ceramic": 0.2}, "contact_angle_degrees": 115, "metal_surface_energy_J_per_m2": 1.41, "ceramic_surface_energy_mean_of_both_faces_J_per_m2": 1.24, "first_layer_above_highest_ceramic_atom_angstrom": 2.19, "first_layer_to_nearest_ceramic_atom": {"Au–O": {"least_angstrom": 2.5, "mean_angstrom": 3.05, "film_atoms": 6, "film_atoms_near_the_least": 2, "near_means_within_angstrom": 0.35}, "Au–Nb": {"least_angstrom": 2.99, "mean_angstrom": 3.61, "film_atoms": 6, "film_atoms_near_the_least": 2, "near_means_within_angstrom": 0.35}, "Cu–O": {"least_angstrom": 2.01, "mean_angstrom": 2.81, "film_atoms": 6, "film_atoms_near_the_least": 2, "near_means_within_angstrom": 0.35}, "Cu–Nb": {"least_angstrom": 3.0, "mean_angstrom": 3.46, "film_atoms": 6, "film_atoms_near_the_least": 4, "near_means_within_angstrom": 0.35}}, "in_the_top_angstrom_of_a_cell_of_the_bare_face": "2 O and 1 Nb", "area_angstrom2": 73.6, "film_principal_strains": [-0.005, -0.0451], "angle_as_laid_between_film_shortest_in_plane_bond_and_face_shortest_repeat_degrees": 56.2, "k_mesh": [5, 2, 1], "electron_barrier_with_HSE06_edges_eV": 1.54, "ceramic_HSE06_gap_on_its_mesh_eV": 4.18, "barrier_range_over_the_middle_atoms_eV": 0.67, "barrier_definition": "The bulk's HSE06 conduction edge, lined up on the electrostatic potential at the slab's middle atoms, less the slab's r²SCAN+rVV10 Fermi level. The range is the span of those atoms' line-ups. That span is between single sites of a thin, relaxed slab, and isn't the mean's error. In 173 test designs the innermost atoms alone moved the mean by at most about 0.25 eV.", "bulk_HSE06_and_r2SCAN_edges_seconds_on_16_CPUs": 34, "crystals": ["Nb₂O₅ is indexed in C2/c, with a = 12.775 Å, b = 4.868 Å, c = 5.549 Å, β = 105.1°, as DFT relaxed it. It started from the Crystallography Open Database's entry 1528678, which PET-MAD relaxed first.", "CuAu is indexed in P4/mmm, with a = 2.845 Å, c = 3.533 Å, as DFT relaxed it. It started from the Crystallography Open Database's entry 9004223, which PET-MAD relaxed first."], "structure_relaxed_by_PET_MAD": {"cell_angstrom": [[5.549, 0.0, 0.0], [2.229, 13.261, 0.0], [0.0, 0.0, 28.504]], "elements": ["O", "O", "Nb", "Nb", "O", "O", "O", "O", "O", "O", "Nb", "Nb", "O", "O", "O", "O", "Nb", "Nb", "O", "O", "O", "O", "O", "O", "Nb", "Nb", "O", "O", "O", "O", "Nb", "Nb", "O", "O", "O", "O", "O", "O", "Nb", "Nb", "O", "O", "O", "O", "Nb", "Nb", "O", "O", "O", "O", "O", "O", "Nb", "Nb", "O", "O", "Cu", "Cu", "Cu", "Cu", "Cu", "Cu", "Au", "Au", "Au", "Au", "Au", "Au", "Cu", "Cu", "Cu", "Cu", "Cu", "Cu", "Au", "Au", "Au", "Au", "Au", "Au", "Cu", "Cu", "Cu", "Cu", "Cu", "Cu", "Au", "Au", "Au", "Au", "Au", "Au", "Cu", "Cu", "Cu", "Cu", "Cu", "Cu", "Au", "Au", "Au", "Au", "Au", "Au"], "positions_angstrom": [[5.2, 4.59, 5.5], [3.54, 11.22, 5.5], [5.746, 2.82, 6.123], [4.086, 9.451, 6.123], [0.238, 0.98, 5.635], [4.127, 7.611, 5.635], [2.701, 0.565, 6.574], [6.59, 7.196, 6.574], [1.877, 3.055, 6.653], [5.766, 9.686, 6.653], [4.892, 6.073, 6.728], [3.232, 12.704, 6.728], [4.564, 2.692, 7.504], [2.904, 9.323, 7.504], [3.436, 5.454, 7.614], [7.324, 12.084, 7.614], [2.927, 1.779, 7.975], [6.816, 8.409, 7.975], [6.145, 5.135, 8.11], [4.485, 11.765, 8.11], [1.062, 0.92, 8.455], [4.951, 7.551, 8.455], [3.86, 0.566, 9.093], [2.2, 7.197, 9.093], [2.033, 5.09, 9.238], [5.922, 11.721, 9.238], [2.501, 3.235, 9.247], [6.39, 9.866, 9.247], [5.33, 2.9, 10.305], [3.65, 9.536, 10.299], [0.15, 1.107, 10.198], [4.039, 7.741, 10.192], [3.897, 5.554, 10.292], [2.248, 12.158, 10.29], [1.154, 5.255, 10.964], [5.057, 11.856, 10.977], [1.664, 1.036, 11.257], [5.532, 7.689, 11.27], [4.827, 4.44, 11.492], [3.18, 11.063, 11.493], [4.415, 0.711, 11.766], [2.726, 7.398, 11.772], [3.289, 3.502, 12.169], [7.195, 10.139, 12.251], [2.862, 0.155, 12.558], [1.202, 6.789, 12.56], [6.023, 3.194, 12.918], [4.379, 9.821, 12.895], [5.062, 5.652, 12.866], [3.423, 12.279, 12.878], [2.035, 5.379, 13.713], [5.889, 12.006, 13.889], [2.085, 3.455, 13.572], [5.964, 10.067, 13.618], [2.605, 1.515, 13.864], [6.415, 8.095, 13.989], [8.829, 7.775, 16.214], [6.027, 7.79, 15.972], [5.856, 12.219, 15.915], [5.641, 16.64, 16.255], [8.601, 12.223, 16.113], [8.431, 16.635, 16.254], [4.733, 5.569, 16.181], [7.511, 5.572, 16.233], [7.338, 10.012, 16.279], [7.128, 14.447, 16.262], [4.53, 10.008, 16.268], [9.89, 14.434, 16.269], [8.891, 5.67, 18.491], [6.119, 5.663, 18.483], [5.936, 10.078, 18.556], [5.744, 14.497, 18.532], [8.714, 10.077, 18.579], [8.54, 14.49, 18.528], [4.662, 7.872, 18.454], [7.408, 7.88, 18.45], [7.222, 12.294, 18.428], [7.044, 16.721, 18.535], [10.02, 12.282, 18.389], [9.819, 16.725, 18.546], [8.801, 8.169, 20.788], [6.026, 8.169, 20.788], [5.844, 12.589, 20.788], [5.662, 17.01, 20.788], [8.619, 12.589, 20.788], [8.437, 17.01, 20.788], [4.73, 5.959, 20.788], [7.505, 5.959, 20.788], [7.323, 10.379, 20.788], [7.141, 14.8, 20.788], [4.548, 10.379, 20.788], [9.915, 14.8, 20.788], [8.872, 6.43, 23.004], [6.098, 6.43, 23.004], [5.916, 10.85, 23.004], [5.734, 15.271, 23.004], [8.69, 10.85, 23.004], [8.508, 15.271, 23.004], [4.62, 8.64, 23.004], [7.394, 8.64, 23.004], [7.212, 13.06, 23.004], [7.03, 17.481, 23.004], [9.987, 13.06, 23.004], [9.805, 17.481, 23.004]]}, "structure_relaxed_by_DFT": {"cell_angstrom": [[5.549, 0.0, 0.0], [2.229, 13.261, 0.0], [0.0, 0.0, 28.504]], "elements": ["O", "O", "Nb", "Nb", "O", "O", "O", "O", "O", "O", "Nb", "Nb", "O", "O", "O", "O", "Nb", "Nb", "O", "O", "O", "O", "O", "O", "Nb", "Nb", "O", "O", "O", "O", "Nb", "Nb", "O", "O", "O", "O", "O", "O", "Nb", "Nb", "O", "O", "O", "O", "Nb", "Nb", "O", "O", "O", "O", "O", "O", "Nb", "Nb", "O", "O", "Cu", "Cu", "Cu", "Cu", "Cu", "Cu", "Au", "Au", "Au", "Au", "Au", "Au", "Cu", "Cu", "Cu", "Cu", "Cu", "Cu", "Au", "Au", "Au", "Au", "Au", "Au", "Cu", "Cu", "Cu", "Cu", "Cu", "Cu", "Au", "Au", "Au", "Au", "Au", "Au", "Cu", "Cu", "Cu", "Cu", "Cu", "Cu", "Au", "Au", "Au", "Au", "Au", "Au"], "positions_angstrom": [[5.2, 4.59, 5.5], [3.54, 11.22, 5.5], [5.746, 2.82, 6.123], [4.086, 9.451, 6.123], [0.238, 0.98, 5.635], [4.127, 7.611, 5.635], [2.701, 0.565, 6.574], [6.59, 7.196, 6.574], [1.877, 3.055, 6.653], [5.766, 9.686, 6.653], [4.892, 6.073, 6.728], [3.232, 12.704, 6.728], [4.564, 2.692, 7.504], [2.904, 9.323, 7.504], [3.436, 5.454, 7.614], [7.324, 12.084, 7.614], [2.927, 1.779, 7.975], [6.816, 8.409, 7.975], [6.145, 5.135, 8.11], [4.485, 11.765, 8.11], [1.062, 0.92, 8.455], [4.951, 7.551, 8.455], [3.86, 0.566, 9.093], [2.2, 7.197, 9.093], [2.033, 5.09, 9.238], [5.922, 11.721, 9.238], [2.501, 3.235, 9.247], [6.39, 9.866, 9.247], [5.348, 2.917, 10.267], [3.66, 9.558, 10.268], [0.144, 1.112, 10.189], [4.021, 7.753, 10.18], [3.89, 5.555, 10.271], [2.241, 12.159, 10.284], [1.148, 5.254, 10.939], [5.053, 11.86, 10.959], [1.648, 1.022, 11.241], [5.513, 7.68, 11.25], [4.808, 4.428, 11.476], [3.168, 11.057, 11.5], [4.401, 0.731, 11.732], [2.707, 7.411, 11.728], [3.276, 3.493, 12.114], [7.204, 10.138, 12.235], [2.87, 0.145, 12.555], [1.196, 6.774, 12.538], [5.972, 3.199, 12.904], [4.354, 9.83, 12.88], [5.041, 5.652, 12.842], [3.409, 12.286, 12.882], [2.023, 5.379, 13.658], [5.884, 12.011, 13.838], [2.052, 3.45, 13.52], [5.943, 10.055, 13.598], [2.588, 1.526, 13.816], [6.399, 8.087, 13.934], [8.844, 7.772, 16.099], [6.031, 7.777, 15.896], [5.884, 12.197, 15.839], [5.642, 16.618, 16.186], [8.617, 12.19, 15.987], [8.457, 16.61, 16.191], [4.748, 5.547, 16.174], [7.525, 5.558, 16.194], [7.351, 9.989, 16.247], [7.152, 14.416, 16.245], [4.558, 9.994, 16.25], [9.914, 14.393, 16.241], [8.902, 5.559, 18.468], [6.129, 5.546, 18.465], [5.955, 9.957, 18.536], [5.752, 14.377, 18.498], [8.72, 9.952, 18.53], [8.552, 14.368, 18.501], [4.666, 7.77, 18.37], [7.415, 7.767, 18.348], [7.228, 12.187, 18.342], [7.047, 16.614, 18.444], [10.019, 12.174, 18.313], [9.824, 16.622, 18.487], [8.801, 8.224, 20.706], [6.027, 8.224, 20.706], [5.845, 12.645, 20.706], [5.663, 17.065, 20.706], [8.619, 12.645, 20.706], [8.437, 17.065, 20.706], [4.731, 6.014, 20.706], [7.505, 6.014, 20.706], [7.323, 10.434, 20.706], [7.141, 14.855, 20.706], [4.549, 10.434, 20.706], [9.915, 14.855, 20.706], [8.873, 6.485, 22.922], [6.098, 6.485, 22.922], [5.916, 10.906, 22.922], [5.734, 15.326, 22.922], [8.691, 10.906, 22.922], [8.509, 15.326, 22.922], [4.62, 8.695, 22.922], [7.395, 8.695, 22.922], [7.213, 13.116, 22.922], [7.031, 17.536, 22.922], [9.987, 13.116, 22.922], [9.805, 17.536, 22.922]]}, "run_times": ["search of a film's placings with PET-MAD (104 atoms): 88 s on 16 vCPUs (AMD EPYC).", "r²SCAN+rVV10 relaxation of a slab, 5 runs (48 to 104 atoms): 49 to 338 s each on 16 vCPUs (AMD EPYC, Intel Xeon).", "r²SCAN+rVV10 levels of a slab (104 atoms): 67 s on 16 vCPUs (AMD EPYC)."]}